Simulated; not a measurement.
{"formula": "Ca6ScS8", "space_group": "Fm-3m", "property": "optical response and colour of a metal", "method": {"name": "r²SCAN", "program": "dft", "known_error": "In our tests on 21 metals, its reflectance near 633 nm missed the measured one by 4 percentage points in the median, but by 19 to 28 in copper, TiN and AuAl₂, and in an earlier test by 38 in VN."}, "notes": ["The spectrum is that of independent particles, without local fields or spin–orbit coupling. The free electrons' damping isn't calculated, but taken as 0.1 eV. The transitions between bands are smeared by 0.1 eV, and their lifetimes, which would smooth peaks and dips, are left out.", "A reflectance is a flat surface's at normal incidence, and the colour is that of its mirror reflection in daylight. They and ε are means over polarisations. The film is free-standing and has that mean ε, and the sunlight is AM1.5G. The sphere is far smaller than the wavelength, and a value for a range is a mean over photon energy.", "The lowest plasmon is taken as the first energy at which ε₁ rises through zero with an ε₂ under 2, or under 5 if that zero is sharp. The strongest peak of energy loss can lie far higher."], "structure": {"cell": {"a": 11.292}, "sites": [["Ca", "24d", 0, 0.25, 0.25], ["Sc", "4a", 0, 0, 0], ["S", "8c", 0.25, 0.25, 0.25], ["S", "24e", 0.2314, 0, 0]], "relaxed_in": "r²SCAN", "starting_structure": "a calculated one from the Alexandria database"}, "values": {"unscreened_plasma_energy_of_free_electrons_eV": 1.44, "lowest_plasmon_eV": 0.89, "interband_onset_eV": null, "width_of_clear_window_above_plasmon_eV": 0.0, "reflectance_percent": {"450 nm": 14, "550 nm": 12, "633 nm": 10, "650 nm": 9}, "permittivity_at_633_nm": {"ε1": 3.7, "ε2": 0.04}, "interband_ε2": {"0.5 eV": 15, "0.75 eV": 2.0, "1 eV": 2.2, "1.25 eV": 1.8, "1.5 eV": 0.28, "2 eV": 0.01, "3 eV": 0.05, "5 eV": 3.5}, "colour_CIELAB": {"L*": 41, "a*": -2, "b*": -6, "C*": 6}, "sunlight_absorbed_by_an_opaque_piece_percent": 84, "daylight_through_a_10_nm_film_percent": 96, "absorption_of_a_small_sphere_in_water_um2_per_um3": {"400 to 700 nm": 0.44, "700 to 1350 nm": 6.2}, "mean_interband_ε2_from_800_to_2500_nm": 2.8}, "ground_state": {"method": "r²SCAN", "program": "dft", "energy_above_hull_meV_per_atom": 91, "magnetic_order": "none"}, "notes_on_the_results": {"notes": ["With the transitions between bands, the lowest plasmon lies at 0.89 eV, where the mean ε₁ rises through zero and ε₂, with the free electrons' part, is 1.9.", "Up to 8 eV, the mean ε₂ of the transitions between bands has local peaks of 2.9 at 1.1 eV, 0.21 at 2.6 eV, 4.1 at 3.9 eV and 6.9 at 6.5 eV. It is already over 1 at 0.3 eV, the lowest energy that is looked at, so no onset is given. But it falls under 1 higher up. Counting only energies below 5 eV, it stays there longest from 1.35 eV, and that stretch ends at 3.62 eV. It is over 1 at the plasmon, so no clear window, in which it would stay under 1, opens there.", "Between 0.5 and 5 eV, a small sphere of it in water absorbs with its most prominent peak at 0.76 eV, where its cross-section for each volume is 32 μm² per μm³ and ε is −3.0 + 2.4i. The sphere's plasmon needs ε₁ near −3.5 and a small ε₂.", "The remaining notes are on the crystal's structure and ground state.", "The ground state's Fermi level lies about 0.2 eV below a gap of about 2.8 eV, with 1 hole between them for every 15 atoms."]}, "run_times": {"this_property": ["r²SCAN single point with independent-particle optics (15 atoms, 6×6×6 k-mesh, 195 bands, k·p interpolation between the k-points): 86 s on 4 vCPUs (Intel Xeon)."]}}